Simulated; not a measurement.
{"formula": "Sr2PtCuGa4", "space_group": "Amm2", "property": "electric field gradients and quadrupole couplings", "method": {"name": "r²SCAN", "program": "dft", "known_error": "These runs use's own PAW data, which differ from the ground state's."}, "notes": ["The gradients are for atoms at rest. Vzz is the tensor's principal value of largest size. A coupling is the size of eQVzz/h, for the isotope's tabulated quadrupole moment Q (Stone, IAEA, INDC(NDS)-0833, 2021). A site's number counts its element's sites in the structure's order.", "Spin–orbit coupling is left out, which can move the gradients at and beside Pt. In our tests it moved some heavy elements' by next to nothing, and Bi's in Bi₂Se₃ by over half.", "We haven't compared a gradient at Pt with measurement, so the known error doesn't cover it."], "values": {"sites": {"Sr1": {"Vzz_1e21_V_per_m2": -7.1, "asymmetry": 0.79, "isotope": "87Sr", "quadrupole_coupling_size_MHz": 52.4, "highest_NQR_line_MHz": 8.27}, "Sr2": {"Vzz_1e21_V_per_m2": 5.93, "asymmetry": 0.47, "isotope": "87Sr", "quadrupole_coupling_size_MHz": 43.7, "highest_NQR_line_MHz": 7.15}, "Pt": {"Vzz_1e21_V_per_m2": 14.2, "asymmetry": 0.55, "Vzz_axis": "along c"}, "Cu": {"Vzz_1e21_V_per_m2": -1.75, "asymmetry": 0.41, "isotope": "63Cu", "quadrupole_coupling_size_MHz": 9.31, "highest_NQR_line_MHz": 4.78}, "Ga1": {"Vzz_1e21_V_per_m2": 7.16, "asymmetry": 0.06, "isotope": "69Ga", "quadrupole_coupling_size_MHz": 29.6, "highest_NQR_line_MHz": 14.8}, "Ga2": {"Vzz_1e21_V_per_m2": 5.4, "asymmetry": 0.32, "isotope": "69Ga", "quadrupole_coupling_size_MHz": 22.3, "highest_NQR_line_MHz": 11.3}}}, "structure": {"cell": {"a": 7.177, "b": 4.146, "c": 11.438}, "sites": [["Sr", "2a", 0, 0, 0], ["Sr", "2b", 0.5, 0, 0.1059], ["Pt", "2a", 0, 0, 0.275], ["Cu", "2b", 0.5, 0, 0.8302], ["Ga", "4c", 0.1972, 0, 0.7247], ["Ga", "4c", 0.3157, 0, 0.3859]], "relaxed_in": "r²SCAN", "starting_structure": "a calculated one from the Open Quantum Materials Database"}, "ground_state": {"method": "r²SCAN", "program": "dft", "energy_above_hull_meV_per_atom": 43, "magnetic_order": "none"}, "notes_on_the_results": {"notes": ["By Löwdin's projections in the DFT code, Pt's d orbitals hold 9.01 electrons, and dxy + dx²−y² − (dxz + dyz)/2 − dz² is −0.10, with z along the axis of Vzz. These counts move charge from anions to cations, so they compare only between sites with like neighbours, and to about 0.03 electron. A positive imbalance makes Vzz more positive, but uneven p orbitals, which aren't counted, often outweigh it.", "The gradient at Pt is what is left of large parts that cancel.", "At Sr1, Sr2, Cu, Ga1 and Ga2, a coarser mesh of k-points may change the gradient by up to a quarter, or by 0.04 × 10²¹ V/m² where it is small."]}, "run_times": {"this_property": ["r²SCAN single point with electric field gradients (8 atoms, 2,400 k-points): 2.2 min on 4 vCPUs (Intel Xeon).", "r²SCAN single point with electric field gradients on a coarser k-mesh as a check (8 atoms, 1,080 k-points): 96 s on 4 vCPUs (Intel Xeon).", "r²SCAN single point (8 atoms, 540 k-points): 56 s on 4 vCPUs (AMD EPYC).", "Together these used 19 vCPU-minutes."]}}